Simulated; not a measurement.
{"formula": "Ta5W4Al", "space_group": "P4/mmm", "property": "relaxed structure and formation energy", "method": {"name": "r²SCAN", "program": "dft", "known_error": "On alloys and other crystals with few anions or none in our tests, it missed measured formation enthalpies by 0.05 eV per atom and volumes by 1.5% on average. Its competing phases and elements may have used any of our builds. Put on one zero, their energies agreed within 0.13 meV per atom in nine of ten, but about one magnetic run in fifty ended in another state."}, "notes": ["A learned potential took the relaxation's first steps, and DFT finished it. No distortion of lower symmetry was looked for, except any that an order of spins or orbitals brings, so the crystal may be unstable against one.", "The values with spin–orbit coupling rest on a further run, with no atom moved. All the others leave it out.", "The hull is built from a list of measured and predicted phases of these elements, in the same method. Most of those were relaxed by a learned potential and then loosely by DFT, which in a few left the potential's cell as it was.", "In our tests the cohesive energies of 22 transition metals missed by 0.4 eV per atom on average, and a compound carries its elements' errors in proportion.", "The states at the Fermi level are averaged over about 0.1 eV.", "A label such as Ta1 counts that element's sites, in the structure's order.", "The formation energy is relative to bcc Ta, bcc W and fcc Al.", "Our list of phases has no other structure of this formula, so none was compared."], "values": {"formation_energy_eV_per_atom": -0.131, "energy_above_hull_meV_per_atom": 40, "cohesive_energy_eV_per_atom": 7.66, "band_gap_eV": 0.0, "states_at_fermi_level_per_eV_per_atom": 0.5, "unenhanced_sommerfeld_coefficient_mJ_per_K2_per_mol_of_atoms": 1.17, "density_g_per_cm3": 16.49, "volume_Å3_per_atom": 16.79, "magnetic_order": "none", "formation_energy_with_spin_orbit_eV_per_atom": -0.132, "band_gap_with_spin_orbit_eV": 0.0, "states_at_fermi_level_with_spin_orbit_per_eV_per_atom": 0.51, "dimensions_of_bonding": 3, "is_polar": false, "nearest_neighbours_Å": {"Ta–W": 2.74, "Ta–Al": 2.79}, "neighbours": {"Ta1": "8 W at 2.81 Å and 6 Ta (2 at 3.17 and 4 at 3.27 Å)", "Ta2": "8 W (4 at 2.80 and 4 at 2.84 Å) and 6 Ta (1 at 3.10, 1 at 3.17 and 4 at 3.27 Å)", "Ta3": "4 W at 2.74 Å, 4 Al at 2.79 Å and 6 Ta (1 at 3.10, 1 at 3.11 and 4 at 3.27 Å)", "W1": "8 Ta (4 at 2.80 and 4 at 2.81 Å) and 6 W (1 at 3.19, 1 at 3.22 and 4 at 3.27 Å)", "W2": "8 Ta (4 at 2.74 and 4 at 2.84 Å), 1 Al at 3.01 Å and 5 W (1 at 3.22 and 4 at 3.27 Å)", "Al": "8 Ta at 2.79 Å, 2 W at 3.01 Å and 4 Al at 3.27 Å"}, "lowest_mixture_of_other_formulas": [{"formula": "Ta4W5", "space_group": "P-3m1", "share_of_atoms": 0.45, "formation_energy_eV_per_atom": -0.113, "structure_is_by_analogy": true}, {"formula": "Ta2Al", "space_group": "P4_2/mnm", "share_of_atoms": 0.3, "formation_energy_eV_per_atom": -0.302, "structure_is_from": "the Materials Project"}, {"formula": "Ta2W3", "space_group": "I4/mmm", "share_of_atoms": 0.25, "formation_energy_eV_per_atom": -0.117, "structure_is_from": "our own calculations"}], "energy_above_that_mixture_meV_per_atom": 40}, "structure": {"cell": {"a": 3.275, "c": 15.654}, "sites": [["Ta", "1a", 0, 0, 0], ["Ta", "2g", 0, 0, 0.2026], ["Ta", "2g", 0, 0, 0.4008], ["W", "2h", 0.5, 0.5, 0.102], ["W", "2h", 0.5, 0.5, 0.3074], ["Al", "1d", 0.5, 0.5, 0.5]], "relaxed_in": "r²SCAN", "before_relaxation": {"source": "a calculated one from the Alexandria database", "space_group": "P4/mmm", "cell": {"a": 3.287, "c": 15.752}, "sites": [["Ta", "1a", 0, 0, 0], ["Ta", "2g", 0, 0, 0.2029], ["Ta", "2g", 0, 0, 0.4013], ["W", "2h", 0.5, 0.5, 0.102], ["W", "2h", 0.5, 0.5, 0.3074], ["Al", "1d", 0.5, 0.5, 0.5]]}}, "notes_on_the_results": {"notes": ["No lower state came from starting with parallel or opposed spins."]}, "run_times": {"relaxation_and_ground_state": ["The learned potential PET-MAD, first guess at the structure, which DFT may not use (10 atoms): 14 s on 4 vCPUs (AMD EPYC).", "r²SCAN single point, 7 runs (10 atoms): from 12 s (256 k-points, light settings) to 33 s (256 k-points, spin-polarised, light settings) on 4 vCPUs (Intel Xeon), summing to 2.5 min.", "r²SCAN single point, 4 runs (20 atoms, 128 k-points, spin-polarised, light settings): 6 to 22 s each on 16 vCPUs, summing to 51 s.", "r²SCAN relaxation, 2 runs (10 atoms): 8 s (256 k-points, 5 steps) and 9 s (512 k-points, 4 steps) on 16 vCPUs (Intel Xeon).", "r²SCAN single point with band energies (10 atoms, 288 k-points, bands at 141 k-points): 11 s on 16 vCPUs (Intel Xeon).", "r²SCAN single point with density of states (10 atoms, 162 k-points, 1,296-point k-mesh for the density of states): 19 s on 4 vCPUs (Intel Xeon).", "r²SCAN+SOC single point with density of states (10 atoms, 162 k-points, 1,296-point k-mesh for the density of states): 25 s on 16 vCPUs (Intel Xeon).", "Together these used 40 vCPU-minutes."]}}